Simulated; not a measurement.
{"formula": "NaHSO4", "space_group": "P2_1/c", "property": "vacancy", "of": {"defect": "H vacancy", "charge": 0}, "method": {"name": "r²SCAN supercell, relaxed in a fixed cell", "program": "dft", "known_error": "In 25 pure metals the vacancy's energy was 0.3 eV from the measured one on average and up to 1.1 eV off, and five vacancies other than O's in compounds with a gap were 0.2 to 1.1 eV too low; no alloy or metallic compound was checked, and of magnetic compounds only two oxides, whose O vacancies were 0.3 and 0.9 eV too high."}, "notes": ["It is in a supercell of 112 atoms that repeats every 11.5 Å.", "In the compound the chemical potential of H is at most its element's, and wherever it is lower, the vacancy costs less by as much.", "Only the neutral defect was calculated, though in a crystal with a gap a charged one may cost less.", "The remaining notes are on the crystal's structure and ground state.", "The gap in r²SCAN is typically 20 to 30% too narrow, by our tests."], "structure": {"cell": {"a": 5.128, "b": 7.522, "c": 9.292, "beta": 113.06}, "sites": [["Na", "4e", 0.0132, 0.0059, 0.2968], ["H", "4e", 0.3885, 0.542, 0.6256], ["S", "4e", 0.4038, 0.2244, 0.0628], ["O", "4e", 0.2291, 0.1237, 0.5607], ["O", "4e", 0.2831, 0.067, 0.1323], ["O", "4e", 0.2983, 0.7447, 0.3349], ["O", "4e", 0.3641, 0.1698, 0.9038]], "relaxed_in": "r²SCAN", "starting_structure": "a calculated one from the Materials Project"}, "values": {"formation_energy_with_its_atom_put_in_its_element_eV": 2.74, "the_same_with_no_atom_moved_eV": 2.88, "element_as": "H₂ molecules", "change_of_net_moment_muB": 1.0}, "ground_state": {"method": "r²SCAN", "program": "dft", "energy_above_hull_meV_per_atom": 0, "magnetic_order": "none"}, "notes_on_the_results": {"notes": ["Relaxing moves the nearest atom, O, by 0.16 Å outwards.", "The crystal's gap in r²SCAN is 6.46 eV, and the vacancy leaves 1.0 empty states in it, about 0.7 eV above the valence band. Its filled levels lie up to about 0.1 eV above the valence band.", "A learned potential (PET-OMat) gave DFT its first guess. It also pushed the atoms around this vacancy to look for other minima, and the lowest that it reached in that way led DFT to a higher form. Also relaxed: the same site from a pushed guess, 0.13 eV higher (its largest move is H's 0.84 Å and its shortest new contact is H–O at 0.98 Å)."]}, "run_times": {"this_property": ["The learned potential PET-OMat, relaxations of a supercell with a vacancy (111 atoms, 1 defect position): 5.8 min on 16 vCPUs (AMD EPYC).", "r²SCAN relaxation in a fixed cell, 5 runs (9 k-points): from 51 s (112 atoms, 5 steps) to 3.1 min (111 atoms, spin-polarised, 8 steps) on 16 vCPUs, summing to 11 min.", "r²SCAN single point, 8 runs: from 4 s (28 atoms, 64 k-points) to 2.4 min (111 atoms, 9 k-points, spin-polarised) on 16 vCPUs, summing to 12 min.", "r²SCAN single point (28 atoms, 36 k-points): 13 s on 4 vCPUs (Intel Xeon).", "Together these used 7.7 vCPU-hours.", "Its runs, timed or not, include those on the perfect crystal, but not any shared ones behind its element's energy."]}}